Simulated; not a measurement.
{"formula": "Mn3Ge", "space_group": "P6_3/mmc", "property": "Bader charges", "method": {"name": "r²SCAN, with Bader's analysis of the density", "program": "our DFT code", "known_error": "In our tests on over 100 crystals, our DFT code's and VASP's mean charges of an element differed by 0.01 e in the median, and by about 0.3 e at most, in perchlorates, where our DFT code's match a calculation with all the electrons."}, "notes": ["Sites are numbered by element in the order of the structure's list, and are given only where an element's atoms differ by 0.05 e or more.", "A range is over the atoms of one site, which the magnetic order or its distortion makes unlike.", "A Bader charge is not an oxidation state: in a salt it's usually smaller, and in an alloy it also counts how the atoms share the space.", "Our own script averages the atoms' charges, and gives any maximum of the density on a bond between two like atoms of a non-metal or metalloid to those atoms.", "Electrons between the atoms, as in an electride, count as an atom's unless the density has a maximum there.", "The remaining notes are on the crystal's structure and ground state.", "A real form can lie above another if it is made at high pressure or temperature. DFT can also misrank two forms, as r²SCAN puts rutile above anatase, and hcp Co above bcc.", "r²SCAN can give a metal moments that are too large, or that the real one lacks, and can choose the wrong order.", "r²SCAN's large moments on Mn made several metals' volumes over 5% too large in our tests."], "caution": "The crystal's structure or ground state is in some doubt; see the notes after the results.", "values": {"mean_charges_e": {"Mn": 0.28, "Ge": -0.84}, "charges_of_unlike_sites_e": {"Mn": {"from": 0.24, "to": 0.35}}, "mean_basin_volumes_Å3": {"Mn": 12.4, "Ge": 17.6}}, "structure": {"cell": {"a": 5.35, "c": 4.41}, "sites": [["Mn", "6h", 0.8339, 0.6678, 0.25], ["Ge", "2c", "1/3", "2/3", 0.25]], "relaxed_in": "r²SCAN", "starting_structure": "a calculated one from the Materials Project"}, "ground_state": {"method": "r²SCAN", "program": "our DFT code", "energy_above_hull_meV_per_atom": 31, "magnetic_order": "ferrimagnetic"}, "notes_on_the_results": {"notes": ["The remaining notes are on the crystal's structure and ground state.", "Another structure of this formula, one from the Materials Project in space group Pm-3m, lies 15 meV per atom below the crystal.", "A non-collinear magnetic order, of which none was calculated, is likely to be lower.", "In its magnetic order, a distortion strains the crystal by up to 0.6% and shifts atoms by up to 0.06 Å, which is averaged out in the structure that is given."]}, "run_times": {"this_property": ["Our DFT code, r²SCAN single point with Bader charges (8 atoms, 1,100 k-points, spin-polarised): 20 s on 16 vCPUs (AMD EPYC)."]}}